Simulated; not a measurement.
{"formula": "Sr2MnZn3Ge4", "space_group": "P-4m2", "property": "plasma frequency and Fermi velocity", "method": {"name": "r²SCAN", "program": "The DFT code and BoltzTraP2 26.3.1", "known_error": "In our tests on 28 metals, its plasma frequencies missed the measured ones by 13% in the median and were mostly too high, most of all in the magnets Fe and FeSn, at 1.7 and 2.6 times the measured."}, "notes": ["BoltzTraP2 interpolated the bands from 366 irreducible k-points. The sums over the Fermi surface are at 300 K, without spin–orbit coupling. The plasma frequency is Drude's, unscreened. All electrons are taken to have one mean free path λ, which isn't calculated. Correlations that make electrons heavier are left out.", "These are the figures of the magnetic order that is given, and can change much with that order.", "The remaining notes are on the crystal's structure and ground state.", "r²SCAN can give a metal moments that are too large, or that the real one lacks, and can choose the wrong order."], "values": {"plasma_frequency_eV": 4.24, "rms_fermi_velocity_1e5_m_per_s": 9.94, "resistivity_times_mean_free_path_1e-16_ohm_m2": 30.8, "lowest_plasma_frequency_eV": 0.41, "highest_plasma_frequency_eV": 5.18, "resistivity_times_mean_free_path_along_best_axis_1e-16_ohm_m2": 20.7, "resistivity_times_mean_free_path_along_worst_axis_1e-16_ohm_m2": null}, "structure": {"cell": {"a": 4.373, "c": 10.657}, "sites": [["Sr", "2g", 0, 0.5, 0.2557], ["Mn", "1a", 0, 0, 0], ["Zn", "1b", 0.5, 0.5, 0], ["Zn", "2g", 0, 0.5, 0.6311], ["Ge", "1c", 0.5, 0.5, 0.5], ["Ge", "1d", 0, 0, 0.5], ["Ge", "2g", 0, 0.5, 0.8666]], "relaxed_in": "r²SCAN", "starting_structure": "a calculated one from the Alexandria database"}, "ground_state": {"method": "r²SCAN", "program": "dft", "energy_above_hull_meV_per_atom": 9, "magnetic_order": "antiferromagnetic"}, "notes_on_the_results": {"notes": ["The plasma frequency is 5.18 eV in the ab plane and 0.41 along c, with a root mean square of 4.24. On their own k-mesh, these sums have 0.14 states per eV and atom at the Fermi level.", "The resistivity times λ is 20.7 × 10⁻¹⁶ Ω m² in the ab plane and 1800 along c, with a harmonic mean of 30.8. A product of over 999 isn't given as a value, since it is only rough, and the k-mesh's noise can make it far too low."]}, "run_times": {"this_property": ["r²SCAN single point with band energies, 7 runs (20 atoms, 256 k-points, spin-polarised): from 49 s (bands at 40 k-points) to 4.7 min (bands at 320 k-points) on 16 vCPUs (AMD EPYC), summing to 19 min.", "BoltzTraP2, band interpolation and Boltzmann transport, 4 runs (20 atoms, 16 bands): from 7 s (40 irreducible k-points) to 13 s (144 irreducible k-points) on 4 vCPUs (Intel Xeon), summing to 42 s.", "Together these used 5.2 vCPU-hours."]}}